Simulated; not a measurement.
{"series": "The resistivity of foreign atoms on the Al site 2a of Ru2Al3", "what_changes": "the foreign element", "about": "These values are gathered from the members' own records, and the series may have further members that aren't given here. A pair of members is compared in the methods that have both. The methods disagree on it if two put it in opposite orders, each by more than any stated margin, and it's otherwise too close to tell if one is within that margin. Signs are counted likewise. A percentage is null where the mean size is within the margin. Agreement between methods doesn't show that they're right.", "quantities": [{"quantity": "the added resistivity in the dilute limit, in µΩ·cm per at.%, as a mean over directions", "methods_and_checks": ["The cold residual resistivity of a lone relaxed defect, by plane-wave PAW DFT, with no spin–orbit coupling. This method passed its lab check on elemental metals. The main method differed from the measured residual resistivities of 67 solutes and vacancies, in 12 elemental metals, by 30% on average, where our limit for passing is 35%. The 6 vacancies were off by a factor of 1.6 on average (5 too high), and the 12 solutes in cobalt by a factor of 1.6 on average (11 too low). The worst was a magnetic solute, too low by a factor of 4.9 in r²SCAN, but within a quarter in three other functionals. The main method differed from 6 less certain values, among them Ru's only two, by a factor of 2.3 on average. We found no measurement for Rh, Ir or a compound."], "members": [{"member": "C bound to a vacancy on the Al site 2a", "r²SCAN": 33.7, "PBEsol": 32.3, "RPBE": 33.3, "LAK": 35.9}, {"member": "N bound to a vacancy on the Al site 2a", "note": "In r²SCAN it's only metastable, since the same atoms are 0.29 eV lower as a pair: N at a vacancy of Ru, near Ru on the Al site 2a. It has a moment only in r²SCAN, and r²SCAN tends to overstate metals' moments.", "r²SCAN": 43.8, "PBEsol": 64.3, "RPBE": 66.9}, {"member": "O bound to a vacancy on the Al site 2a", "note": "In r²SCAN it's only metastable, since the same atoms are 1.40 eV lower as a pair: O at a vacancy of Ru, near Ru on the Al site 2a.", "r²SCAN": 53.5, "PBEsol": 52.3, "RPBE": 53.7, "LAK": 55.3}, {"member": "F bound to a vacancy on the Al site 2a", "note": "In r²SCAN it's only metastable, since the same atoms are 1.78 eV lower as a pair: F at a vacancy of Ru, near Ru on the Al site 2a.", "r²SCAN": 65.6, "PBEsol": 66.9, "RPBE": 67.7, "LAK": 66.2}, {"member": "Mg", "r²SCAN": 2.05, "PBEsol": 1.92, "RPBE": 1.95, "LAK": 2.18}, {"member": "Si", "r²SCAN": 2.02, "PBEsol": 1.92, "RPBE": 1.98, "LAK": 2.13}, {"member": "Cl", "r²SCAN": 34.7, "PBEsol": 33.4, "RPBE": 34.9, "LAK": 36.3}, {"member": "Ti", "r²SCAN": 24.8, "PBEsol": 23.9, "RPBE": 24.5, "LAK": 25.8}, {"member": "Co", "r²SCAN": 37.2, "PBEsol": 59.5, "RPBE": 57.5}, {"member": "Ni", "r²SCAN": 51.1, "PBEsol": 49.6, "RPBE": 50.2, "LAK": 52.1}, {"member": "Cu", "r²SCAN": 29.0, "PBEsol": 28.3, "RPBE": 28.1, "LAK": 29.4}, {"member": "W", "r²SCAN": 40.9, "PBEsol": 39.6, "RPBE": 40.4, "LAK": 41.8}], "agreement": {"margin": 0.1, "PBEsol against r²SCAN": {"on_each_member's_sign": {"agree": 12, "disagree": 0}, "on_each_pair's_order": {"agree": 60, "disagree": 5, "too_close_to_tell": 1}, "mean_difference": 2.96, "mean_absolute_difference_as_percent_of_the_mean_size": 12.6, "mean_absolute_difference_in_changes_between_members_as_percent_of_their_mean_size": 33.7}, "RPBE against r²SCAN": {"on_each_member's_sign": {"agree": 12, "disagree": 0}, "on_each_pair's_order": {"agree": 60, "disagree": 5, "too_close_to_tell": 1}, "mean_difference": 3.56, "mean_absolute_difference_as_percent_of_the_mean_size": 11.7, "mean_absolute_difference_in_changes_between_members_as_percent_of_their_mean_size": 33.1}, "LAK against r²SCAN": {"on_each_member's_sign": {"agree": 10, "disagree": 0}, "on_each_pair's_order": {"agree": 44, "disagree": 0, "too_close_to_tell": 1}, "mean_difference": 0.974, "mean_absolute_difference_as_percent_of_the_mean_size": 2.9, "mean_absolute_difference_in_changes_between_members_as_percent_of_their_mean_size": 3.4}}}]}